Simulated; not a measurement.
{"formula": "Sr2Pd15Au2", "space_group": "R-3m", "property": "optical response and colour of a metal", "method": {"name": "r²SCAN", "program": "dft", "known_error": "In our tests on 21 metals, its reflectance near 633 nm missed the measured one by 4 percentage points in the median, but by 19 to 28 in copper, TiN and AuAl₂, and in an earlier test by 38 in VN."}, "notes": ["The spectrum is that of independent particles, without local fields or spin–orbit coupling. The free electrons' damping isn't calculated, but taken as 0.1 eV. The transitions between bands are smeared by 0.1 eV, and their lifetimes, which would smooth peaks and dips, are left out.", "A reflectance is a flat surface's at normal incidence, and the colour is that of its mirror reflection in daylight. They and ε are means over polarisations. The film is free-standing and has that mean ε, and the sunlight is AM1.5G. The sphere is far smaller than the wavelength, and a value for a range is a mean over photon energy.", "The lowest plasmon is taken as the first energy at which ε₁ rises through zero with an ε₂ under 2, or under 5 if that zero is sharp. The strongest peak of energy loss can lie far higher."], "values": {"unscreened_plasma_energy_of_free_electrons_eV": 2.89, "least_unscreened_plasma_energy_over_polarisations_eV": 2.55, "polarisation_of_plasmon_and_onset": "across c", "lowest_plasmon_eV": 7.47, "interband_onset_eV": null, "reflectance_percent": {"450 nm": 52, "550 nm": 57, "633 nm": 61, "650 nm": 62}, "permittivity_at_633_nm": {"ε1": -7.6, "ε2": 16}, "interband_ε2": {"0.5 eV": 87, "0.75 eV": 53, "1 eV": 41, "1.25 eV": 29, "1.5 eV": 22, "2 eV": 15, "3 eV": 11, "5 eV": 4.9}, "plasmonic_quality_−ε1/ε2_at_633_nm": 0.49, "colour_CIELAB": {"L*": 80, "a*": 1, "b*": 5, "C*": 5}, "sunlight_absorbed_by_an_opaque_piece_percent": 35, "daylight_through_a_10_nm_film_percent": 29, "width_of_hyperbolic_range_eV": 0.0, "absorption_of_a_small_sphere_in_water_um2_per_um3": {"400 to 700 nm": 20, "700 to 1350 nm": 4.8}, "mean_interband_ε2_from_800_to_2500_nm": 43}, "structure": {"cell": {"a": 9.226, "c": 13.493}, "sites": [["Sr", "6c", 0, 0, 0.3417], ["Pd", "9d", 0.5, 0, 0.5], ["Pd", "18f", 0.2994, 0, 0], ["Pd", "18h", 0.1653, 0.8347, 0.4882], ["Au", "6c", 0, 0, 0.1019]], "relaxed_in": "r²SCAN", "starting_structure": "a calculated one from the Alexandria database"}, "ground_state": {"method": "r²SCAN", "program": "dft", "energy_above_hull_meV_per_atom": 37, "magnetic_order": "none"}, "notes_on_the_results": {"notes": ["The free electrons' plasma energy is 2.89 eV (3.0 across c and 2.5 along c). The plasmon is given for light polarised across c, where the crystal conducts best. With the transitions between bands, the lowest plasmon lies at 7.47 eV, where that polarisation's ε₁ rises through zero and ε₂, with the free electrons' part, is 1.8. By axis, the lowest plasmons are: 7.47 eV across c and 7.29 eV along c.", "For light polarised across c, the ε₂ of the transitions between bands is already over 1 at 0.3 eV, the lowest energy that is looked at, so no onset is given. A clear window, in which it stays under 1 just above the plasmon, is looked for only where the plasmon lies under 5 eV.", "At 633 nm, depending on the polarisation, it reflects 58% across c and 67% along c, a contrast of 9 points.", "The absorption of a small sphere of it in water has no strong, clear peak between 0.5 and 5 eV, but rises to 104 μm² per μm³ by 5 eV. The sphere's plasmon needs ε₁ near −3.5 and a small ε₂.", "From 7.30 eV to 7.46 eV, ε₁ is negative for one polarisation and positive for another. But to count as hyperbolic it has to be larger in size than ε₂ in both, and no such range is 0.05 eV wide. Within that stretch it comes nearest at 7.37 eV, where ε is −0.10 + 1.8i across c and 0.11 + 2.0i along c."]}, "run_times": {"this_property": ["r²SCAN single point with independent-particle optics (19 atoms, 200 k-points, 350 bands, k·p interpolation between the k-points): 13 min on 4 vCPUs (Intel Xeon)."]}}